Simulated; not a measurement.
{"formula": "Na6Ge2S7", "space_group": "C2/c", "property": "band gap under pressure", "method": {"name": "r²SCAN, from cells of slightly less and more volume with the shape and atoms relaxed, at 0 K", "program": "dft", "known_error": "In our tests of r²SCAN on nine mostly stiff crystals without moments, the gap's dE/d ln V was on average 1.0 eV from the measured one and its dE/dP 7 meV per GPa, though a soft crystal's error per GPa can be many times that."}, "notes": ["The remaining notes are on the crystal's structure and ground state.", "The gap in r²SCAN is typically 20 to 30% too narrow, by our tests."], "structure": {"cell": {"a": 9.084, "b": 10.458, "c": 15.064, "beta": 105}, "sites": [["Na", "4a", 0, 0, 0], ["Na", "4e", 0, 0.078, 0.25], ["Na", "8f", 0.1156, 0.3541, 0.5743], ["Na", "8f", 0.2287, 0.222, 0.8616], ["Ge", "8f", 0.1569, 0.4183, 0.3612], ["S", "4e", 0, 0.5379, 0.25], ["S", "8f", 0.0519, 0.2423, 0.3947], ["S", "8f", 0.1318, 0.1248, 0.679], ["S", "8f", 0.1969, 0.4372, 0.9727]], "relaxed_in": "r²SCAN", "starting_structure": "a measured one from the Crystallography Open Database"}, "values": {"gap_slope_with_pressure_meV_per_GPa": 85.6, "gap_slope_with_log_volume_eV": -2.23, "least_direct_gap_slope_with_log_volume_eV": -2.0, "hydrostatic_bulk_modulus_GPa": 26.1}, "ground_state": {"method": "r²SCAN", "program": "dft", "energy_above_hull_meV_per_atom": 0, "band_gap_eV": 3.06, "magnetic_order": "none"}, "notes_on_the_results": {"notes": ["With 2% less and more volume (steps of 0.02 in ln V), and the shape and atoms relaxed, the pressure changes by +0.55 and −0.49 GPa, which is a bulk modulus of 26.1 GPa. Each 1% of volume changes a by 0.44%, b by 0.27% and c by 0.30%, and the angles too.", "The r²SCAN gap changes by +45 meV when squeezed and by −44 meV when stretched, so dE/d ln V is −2.23 eV and dE/dP is 85.6 meV per GPa.", "The least direct gap changes by +39 meV when squeezed and by −41 meV when stretched, so its dE/d ln V is −2.00 eV and its dE/dP is 76.8 meV per GPa."]}, "run_times": {"this_property": ["r²SCAN relaxation in a fixed cell, 9 runs (30 atoms, 72 k-points): from 19 s (1 step) to 46 s (5 steps) on 16 vCPUs, summing to 5.3 min.", "r²SCAN single point with band energies, 3 runs (30 atoms, 18 k-points): from 13 s (bands at 35 k-points) to 24 s (bands at 36 k-points) on 16 vCPUs (AMD EPYC), summing to 52 s.", "Together these used 98 vCPU-minutes."]}}